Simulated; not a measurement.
{"formula": "Fe3P", "space_group": "I-4", "property": "plasma frequency and Fermi velocity", "method": {"name": "r²SCAN", "program": "The DFT code and BoltzTraP2 26.3.1", "known_error": "In our tests on 28 metals, its plasma frequencies missed the measured ones by 13% in the median and were mostly too high, most of all in the magnets Fe and FeSn, at 1.7 and 2.6 times the measured."}, "notes": ["BoltzTraP2 interpolated the bands from 404 irreducible k-points. The sums over the Fermi surface are at 300 K, without spin–orbit coupling. The plasma frequency is Drude's, unscreened. All electrons are taken to have one mean free path λ, which isn't calculated. Correlations that make electrons heavier are left out.", "These are the figures of the magnetic order that is given, and can change much with that order.", "The remaining notes are on the crystal's structure and ground state.", "r²SCAN can give a metal moments that are too large, or that the real one lacks, and can choose the wrong order."], "values": {"plasma_frequency_eV": 2.33, "rms_fermi_velocity_1e5_m_per_s": 2.28, "resistivity_times_mean_free_path_1e-16_ohm_m2": 26.2, "lowest_plasma_frequency_eV": 1.92, "highest_plasma_frequency_eV": 2.98, "resistivity_times_mean_free_path_along_best_axis_1e-16_ohm_m2": 18.4, "resistivity_times_mean_free_path_along_worst_axis_1e-16_ohm_m2": 33.3, "spin_polarisation_of_current_percent": 65}, "structure": {"cell": {"a": 9.115, "c": 4.377}, "sites": [["Fe", "8g", 0.0121, 0.1422, 0.2465], ["Fe", "8g", 0.0855, 0.5991, 0.0123], ["Fe", "8g", 0.1859, 0.7121, 0.4904], ["P", "8g", 0.0252, 0.2086, 0.7445]], "relaxed_in": "r²SCAN", "starting_structure": "a calculated one from the Materials Project"}, "ground_state": {"method": "r²SCAN", "program": "dft", "energy_above_hull_meV_per_atom": 0, "magnetic_order": "ferromagnetic"}, "notes_on_the_results": {"notes": ["The plasma frequency is 1.92 eV in the ab plane and 2.98 along c, with a root mean square of 2.33.", "The resistivity times λ is 33.3 × 10⁻¹⁶ Ω m² in the ab plane and 18.4 along c, with a harmonic mean of 26.2.", "The mean plasma frequency is 2.11 eV for the majority spin and 0.98 eV for the minority spin, which add in squares. In these sums the two spins have 0.15 and 0.30 states per eV and atom, with root-mean-square velocities of 3.57 and 1.17 × 10⁵ m/s. With one relaxation time, the current's spin polarisation is 65%, in favour of the majority spin."]}, "run_times": {"this_property": ["r²SCAN single point with band energies, 8 runs (16 atoms, 648 k-points, spin-polarised): from 54 s (bands at 168 k-points) to 79 s (bands at 160 k-points) on 16 vCPUs (AMD EPYC), summing to 8.9 min.", "BoltzTraP2, band interpolation and Boltzmann transport, 3 runs (16 atoms, 14 bands): from 6 s (56 irreducible k-points) to 7 s (404 irreducible k-points) on 4 vCPUs (AMD EPYC), summing to 19 s.", "Together these used 2.4 vCPU-hours."]}}